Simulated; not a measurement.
{"formula": "Hf4C2BiAs", "space_group": "P-6m2", "property": "orbital make-up of the electronic states", "method": {"name": "r²SCAN, with Löwdin's projections of the states", "program": "our DFT code", "known_error": "In our tests on 61 crystals, our DFT code and VASP agreed within 0.05 eV on a centre and 1 point on a share nine times in ten, but another choice of orbitals often changes a share by 10 to 60% of itself, and typically moves a centre by 0.1 eV, or by 0.3 for an early metal's d and 0.7 for a metal's p."}, "notes": ["Our DFT code projects the states on free atoms' orbitals, made orthogonal by Löwdin's method, and our own script averages over energy, so counts and shares are approximate.", "A shell's centre is the mean energy of the middle 80% of its filled states, over all its element's atoms, and its marks are the means around their 10% and 90% points. Its count includes its share of the bonds, so a formally empty shell has one too.", "Energies are from the Fermi level, and states are counted down to −17 eV. A shell may have gaps between its marks, so its centre is a mean and needn't be a level. Weight in a distant band can pull a mark far out, and the centre too.", "Densities of states are of both spins, and are converged to about 5%, except beside narrow peaks and in dips. Those at the Fermi level are averaged over about 0.1 eV, so beside a steep edge they take in its tail.", "The rest of the states lies in shells that aren't named, such as most elements' outer s, or in no orbital, as between the atoms. Most metals' empty p shells aren't projected on, so their neighbours' counts and shares take in part of that weight.", "These states are calculated without spin–orbit coupling, which would split Bi 6p and Hf 5d."], "structure": {"cell": {"a": 3.427, "c": 13.355}, "sites": [["Hf", "2g", 0, 0, 0.3603], ["Hf", "2h", "1/3", "2/3", 0.1806], ["C", "2i", "2/3", "1/3", 0.2677], ["Bi", "1a", 0, 0, 0], ["As", "1d", "1/3", "2/3", 0.5]], "relaxed_in": "r²SCAN", "starting_structure": "a calculated one from the Open Quantum Materials Database"}, "values": {"filled_shells": {"Hf 5d": {"electrons_per_atom": 3.0, "centre_eV": null, "lower_mark_eV": null, "upper_mark_eV": -0.5}, "C 2p": {"electrons_per_atom": 3.4, "centre_eV": -3.66, "lower_mark_eV": -5.5, "upper_mark_eV": -2.6}, "Bi 6s": {"electrons_per_atom": 1.7, "centre_eV": -11.81, "lower_mark_eV": -13.5, "upper_mark_eV": -7.4}, "Bi 6p": {"electrons_per_atom": 3.4, "centre_eV": -3.74, "lower_mark_eV": -6.8, "upper_mark_eV": -1.2}, "As 4s": {"electrons_per_atom": 1.5, "centre_eV": -11.17, "lower_mark_eV": -12.4, "upper_mark_eV": -8.4}, "As 4p": {"electrons_per_atom": 3.8, "centre_eV": -3.09, "lower_mark_eV": -5.5, "upper_mark_eV": -0.8}}, "states_at_the_fermi_level_per_eV_per_atom": 0.39, "mean_states_per_eV_per_atom_in_ranges_from_the_fermi_level": {"−1.5 to 0 eV": 0.38, "−0.3 to 0 eV": 0.49, "0 to 0.3 eV": 0.31, "0 to 1.5 eV": 0.37}, "shares_at_the_fermi_level_percent": {"Hf 5d": 65, "Bi 6p": 16, "As 4p": 8, "C 2p": 5, "Bi 6s": 2, "the rest": 4}, "states_at_the_fermi_level_per_eV_per_atom_of_its_element": {"Hf 5d": 0.51, "C 2p": 0.084, "Bi 6s": 0.048, "Bi 6p": 0.49, "As 4s": 0.009, "As 4p": 0.26}}, "ground_state": {"method": "r²SCAN", "program": "our DFT code", "energy_above_hull_meV_per_atom": 50, "magnetic_order": "none"}, "notes_on_the_results": {"notes": ["Part of Hf 5d lies far down, among the s bands, which pull its lower mark down to −9.3 eV, and can pull its centre too, which comes out at −3.32 eV, so neither is given as a value.", "Within 1.5 eV of the Fermi level the density of states, per eV and atom and averaged over about 0.1 eV, is highest (0.53) at −0.15 eV. Within 1.5 eV of the Fermi level it is lowest (0.22) at −1.15 eV."]}, "run_times": {"this_property": ["Our DFT code, r²SCAN single point with density of states (8 atoms, 432 k-points, 2,420-point k-mesh for the density of states): 67 s on 4 vCPUs (AMD EPYC)."]}}